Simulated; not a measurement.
{"material": "amorphous SiO₂/largely crystalline HfO₂ with an oxide layer of 75% Ta and 25% Ba", "family": "dipole layers between amorphous silica and largely crystalline hafnia", "design": {"dopant": "Ta", "codopant": "Ba", "share": 25}, "added_cations_1e14_per_cm2": {"Ba": 1.81, "Ta": 5.44}, "method": "Learned potentials made this structure. NEP89 quenched the two films, and PET-MAD relaxed them, and then, with every mass set to 25 u, melted the middle of the stack at 5000 K, held it at 3200 K for 4.5 ps, cooled it to 1400 K in 9 ps and then to 100 K, and relaxed it. r²SCAN at 500 eV (PAW, Γ point, dipole correction) then relaxed it for up to 12 steps, towards 0.12 eV/Å. Atoms tagged 0 stayed where the potentials put them, and those tagged 2 moved as one body. The undoped stacks' and crystalline oxides' values were calculated beforehand in the DFT code, with the same PAW files. A threshold shift is the vacuum step of a blank, which is the same stack with a layer of HfO₂, less this stack's.", "check_against_measurements": "This method missed its check: for six elements, differences between mean shifts were 0.32 V off, where 0.25 was allowed and predicting no change gives 0.44. That supports a large change's direction, and not its size. The other quantities are unchecked. No measured shift was compared for Ba.", "limits": "There is no silicon channel, gate metal or fixed charge, and the layer was put at the interface by hand. The potentials have no explicit long-range electrostatics. PET-MAD's energies favour large dipoles more than r²SCAN's do, so it probably exaggerates differences between layers. The slab's free faces can set its gap. The melt's height is fixed by an assumed volume for each oxide, which the added thickness mostly repeats.", "note": "This is one small glass. Its step scatters from glass to glass by 0.6 to 1.2 V, depending on the layer, so only the mean of many is a prediction. A state's shares are as the DFT code divides it among the atoms, and another division would give other shares.", "zero_of_the_shifts": "The blank only adds HfO₂ to HfO₂, which should shift nothing, yet its vacuum step lies 0.26 ± 0.05 V from that of the stack with no layer, for an unknown cause. So the zero of these shifts is unsure by about that much, and those from the blank were mostly more negative than the measured ones.", "threshold_shift_of_all_cells_V": {"mean": -0.51, "standard_error": 0.082, "cells": 127, "mean_from_the_stack_with_no_layer": -0.246}, "r2SCAN": {"vacuum_step_hafnia_less_silica_eV": -2.685, "slab_gap_eV": 2.984, "highest_filled_state_shares": {"O": 0.95, "Si": 0.05, "Hf": 0.0, "Ta": 0.0, "Ba": 0.0}, "lowest_empty_state_shares": {"O": 0.36, "Si": 0.0, "Hf": 0.14, "Ta": 0.5, "Ba": 0.0}, "threshold_shift_V": 1.077, "largest_force_left_eV_per_angstrom": 0.076, "dopants": {"Ba": {"effective_coordination_number": 7.14, "oxygen_bond_angstrom": 2.774, "share_of_its_oxygens_on_Si": 0.67, "share_of_its_oxygens_on_Hf": 0.27}, "Ta": {"effective_coordination_number": 5.15, "oxygen_bond_angstrom": 1.953, "share_of_its_oxygens_on_Si": 0.16, "share_of_its_oxygens_on_Hf": 0.74}}, "Si_O_Si_bridges": 44, "oxygens_on_one_Si": 9, "O_O_bonds": 0}, "structure_from_the_learned_potentials": {"cell_angstrom": [10.5, 10.5, 30.0], "elements": "O O O Si O Si O Si O O O Si Si O Si O Si O O Si O O O Si Si O O O Si Si O Si O Si O Si O Si O Si O O Si O Si O O O O Si O O O O O O O O O O Si O Si O Si O O O O O Si O Hf Hf O Hf O O O O O O Hf O Hf Hf O Hf O Hf O O O O O Hf Hf Hf O O Hf O Hf O O O O Hf Hf O O O Hf O O O Hf O O Hf O O O Hf O O O O O O Hf O Hf O O O Hf O O Hf O O Hf O O Ta O Ta O O Ba Ba O O O O O O Ta O O O O O Ta Ta Ta O O", "tags": "1110100110100011111010010000001110010101011001001011010100111100100011102221121221221211112211121112121211212121221211222122212121112122121212211111111111111111111111111", "positions_angstrom": [[2.287, 5.608, 9.992], [3.578, 9.698, 12.305], [4.415, 0.252, 9.995], [3.048, 6.274, 8.695], [5.85, 5.968, 10.216], [3.704, 4.766, 6.23], [3.866, 1.414, 7.74], [3.844, 9.402, 10.717], [1.058, 9.784, 12.953], [5.513, 8.206, 5.615], [5.817, 3.624, 11.158], [8.765, 9.824, 6.548], [5.03, 0.634, 8.557], [2.208, 0.648, 5.791], [2.556, 9.494, 13.554], [8.149, 9.916, 11.247], [5.821, 7.427, 9.38], [3.424, 3.119, 16.163], [8.507, 1.679, 10.067], [8.962, 6.721, 6.739], [8.731, 7.517, 11.995], [8.94, 5.704, 8.019], [10.147, 10.12, 5.704], [2.319, 7.08, 15.291], [7.987, 1.631, 8.535], [7.657, 6.452, 5.768], [0.04, 3.918, 9.176], [5.44, 9.821, 7.666], [5.764, 9.775, 6.059], [8.961, 4.293, 8.815], [5.102, 8.364, 10.74], [8.603, 8.481, 10.662], [0.696, 0.338, 10.414], [3.611, 1.467, 6.14], [2.461, 5.691, 5.627], [7.814, 6.71, 13.088], [8.666, 0.412, 7.738], [8.318, 0.985, 11.524], [1.766, 6.825, 7.874], [0.921, 9.514, 9.468], [6.324, 6.992, 7.813], [8.133, 4.476, 10.134], [2.307, 3.004, 11.838], [6.371, 1.542, 8.607], [6.106, 6.777, 6.207], [9.689, 1.167, 12.386], [8.414, 3.063, 7.885], [5.112, 5.533, 5.804], [2.366, 8.978, 10.079], [1.471, 6.856, 6.265], [7.395, 7.988, 9.724], [10.085, 8.599, 9.87], [4.819, 0.511, 5.463], [1.138, 4.199, 11.785], [8.879, 8.308, 7.144], [3.674, 3.428, 12.549], [3.632, 4.993, 7.85], [3.628, 3.132, 5.818], [2.695, 7.864, 13.897], [1.775, 1.642, 12.483], [0.646, 0.574, 12.031], [8.718, 6.265, 14.444], [1.202, 9.896, 6.21], [1.726, 8.403, 5.73], [6.803, 4.85, 10.91], [1.096, 9.805, 7.814], [4.09, 7.516, 8.894], [7.354, 10.024, 5.731], [7.089, 1.612, 12.354], [2.369, 2.962, 10.178], [1.335, 4.248, 10.124], [10.402, 6.494, 5.997], [3.98, 9.45, 24.103], [9.236, 9.445, 24.115], [5.126, 0.697, 24.537], [0.182, 7.643, 18.951], [9.863, 7.22, 17.011], [0.2, 2.445, 22.718], [1.515, 4.257, 20.904], [5.452, 5.949, 22.718], [5.122, 4.2, 24.532], [9.558, 9.444, 18.706], [3.976, 5.946, 24.102], [7.982, 2.445, 22.532], [5.439, 0.594, 19.193], [1.318, 0.697, 23.0], [9.411, 4.206, 20.758], [2.782, 9.442, 20.386], [4.129, 9.478, 18.824], [8.151, 5.944, 20.441], [0.203, 9.447, 22.72], [7.978, 5.948, 22.531], [1.565, 0.772, 20.477], [9.568, 5.735, 18.947], [6.887, 4.158, 20.789], [1.312, 7.696, 22.996], [5.078, 2.13, 15.792], [3.023, 2.473, 20.387], [6.87, 7.708, 20.879], [2.686, 0.702, 24.475], [2.697, 4.578, 17.133], [10.38, 7.691, 24.53], [5.623, 4.122, 19.128], [5.122, 7.697, 24.533], [9.359, 7.686, 20.494], [6.841, 0.693, 20.848], [7.94, 0.697, 24.493], [2.938, 9.954, 16.957], [3.977, 2.446, 24.104], [4.076, 0.631, 20.689], [2.725, 5.943, 22.513], [9.409, 0.608, 20.509], [1.314, 4.195, 22.997], [2.731, 9.458, 22.515], [6.135, 3.571, 17.141], [5.458, 9.45, 22.723], [8.437, 2.384, 20.525], [4.102, 5.335, 18.468], [2.683, 4.198, 24.471], [9.234, 2.442, 24.114], [0.197, 5.944, 22.714], [2.857, 10.199, 14.972], [7.937, 7.698, 24.488], [6.568, 4.198, 23.014], [10.379, 4.194, 24.532], [1.51, 9.268, 18.79], [2.73, 2.445, 22.514], [6.666, 6.061, 18.945], [2.683, 7.699, 24.465], [4.571, 2.41, 19.034], [8.208, 9.437, 20.4], [4.142, 4.218, 20.732], [9.232, 5.943, 24.113], [4.162, 7.535, 20.31], [7.936, 4.196, 24.488], [7.986, 9.455, 22.532], [2.999, 5.887, 20.389], [10.384, 0.694, 24.535], [5.25, 7.726, 17.276], [6.572, 0.698, 23.017], [4.729, 0.597, 17.081], [5.456, 2.447, 22.724], [6.567, 7.698, 23.015], [2.208, 8.095, 16.53], [7.351, 5.312, 12.36], [0.357, 4.306, 19.294], [6.433, 7.289, 13.635], [5.612, 7.795, 19.01], [7.149, 1.614, 15.732], [2.083, 3.335, 18.75], [6.203, 5.915, 15.814], [4.246, 6.256, 12.398], [0.624, 4.605, 17.045], [5.848, 3.693, 14.288], [1.586, 6.0, 18.923], [0.944, 6.26, 14.928], [3.361, 5.889, 15.627], [4.805, 1.334, 13.976], [0.15, 0.565, 18.702], [7.293, 2.27, 18.843], [9.367, 1.245, 17.349], [1.564, 0.816, 17.467], [10.166, 2.523, 19.194], [8.684, 4.226, 16.332], [8.01, 2.558, 16.981], [9.916, 5.782, 15.906], [5.525, 2.634, 12.848], [1.601, 7.71, 20.856], [6.737, 9.399, 18.943]]}, "structure_after_r2SCAN": {"cell_angstrom": [10.5, 10.5, 30.0], "elements": "O O O Si O Si O Si O O O Si Si O Si O Si O O Si O O O Si Si O O O Si Si O Si O Si O Si O Si O Si O O Si O Si O O O O Si O O O O O O O O O O Si O Si O Si O O O O O Si O Hf Hf O Hf O O O O O O Hf O Hf Hf O Hf O Hf O O O O O Hf Hf Hf O O Hf O Hf O O O O Hf Hf O O O Hf O O O Hf O O Hf O O O Hf O O O O O O Hf O Hf O O O Hf O O Hf O O Hf O O Ta O Ta O O Ba Ba O O O O O O Ta O O O O O Ta Ta Ta O O", "tags": "1110100110100011111010010000001110010101011001001011010100111100100011102221121221221211112211121112121211212121221211222122212121112122121212211111111111111111111111111", "positions_angstrom": [[2.283, 5.619, 9.994], [3.536, 9.595, 12.279], [4.41, 0.26, 10.002], [3.048, 6.274, 8.695], [5.845, 5.982, 10.18], [3.704, 4.766, 6.23], [3.866, 1.414, 7.74], [3.829, 9.39, 10.678], [0.965, 9.775, 12.825], [5.513, 8.206, 5.615], [5.776, 3.555, 11.006], [8.765, 9.824, 6.548], [5.03, 0.634, 8.557], [2.208, 0.648, 5.791], [2.432, 9.442, 13.449], [8.215, 9.901, 11.318], [5.821, 7.451, 9.352], [3.175, 3.08, 15.995], [8.493, 1.663, 10.067], [8.962, 6.721, 6.739], [8.65, 7.43, 11.904], [8.94, 5.704, 8.019], [10.147, 10.12, 5.704], [2.14, 7.018, 15.182], [7.987, 1.631, 8.535], [7.657, 6.452, 5.768], [0.04, 3.918, 9.176], [5.44, 9.821, 7.666], [5.764, 9.775, 6.059], [8.961, 4.293, 8.815], [5.107, 8.379, 10.713], [8.591, 8.484, 10.632], [0.661, 0.374, 10.344], [3.611, 1.467, 6.14], [2.461, 5.691, 5.627], [7.689, 6.676, 12.983], [8.666, 0.412, 7.738], [8.328, 0.986, 11.526], [1.766, 6.825, 7.874], [0.901, 9.522, 9.443], [6.324, 6.992, 7.813], [8.134, 4.484, 10.14], [2.308, 3.009, 11.787], [6.371, 1.542, 8.607], [6.106, 6.777, 6.207], [9.703, 1.253, 12.36], [8.414, 3.063, 7.885], [5.112, 5.533, 5.804], [2.345, 8.993, 10.054], [1.471, 6.856, 6.265], [7.369, 8.075, 9.682], [10.079, 8.597, 9.866], [4.819, 0.511, 5.463], [1.12, 4.181, 11.757], [8.879, 8.308, 7.144], [3.661, 3.498, 12.476], [3.632, 4.993, 7.85], [3.628, 3.132, 5.818], [2.476, 7.808, 13.793], [1.808, 1.625, 12.414], [0.627, 0.615, 11.953], [8.578, 6.223, 14.331], [1.202, 9.896, 6.21], [1.726, 8.403, 5.73], [6.747, 4.812, 10.837], [1.096, 9.805, 7.814], [4.09, 7.516, 8.894], [7.354, 10.024, 5.731], [7.09, 1.606, 12.354], [2.371, 2.978, 10.132], [1.332, 4.256, 10.103], [10.402, 6.494, 5.997], [3.607, 9.383, 23.917], [8.864, 9.378, 23.929], [4.754, 0.63, 24.351], [-0.132, 7.578, 18.823], [9.654, 7.149, 16.857], [-0.172, 2.378, 22.532], [1.171, 4.21, 20.728], [5.079, 5.882, 22.532], [4.75, 4.133, 24.346], [9.236, 9.364, 18.558], [3.603, 5.88, 23.916], [7.61, 2.379, 22.346], [5.126, 0.523, 19.019], [0.945, 0.63, 22.814], [9.073, 4.146, 20.573], [2.453, 9.369, 20.21], [3.82, 9.406, 18.657], [7.823, 5.873, 20.259], [-0.169, 9.38, 22.534], [7.605, 5.882, 22.345], [1.225, 0.697, 20.336], [9.252, 5.682, 18.783], [6.548, 4.095, 20.615], [0.94, 7.629, 22.81], [4.821, 2.065, 15.604], [2.716, 2.405, 20.218], [6.506, 7.645, 20.698], [2.314, 0.635, 24.29], [2.41, 4.524, 16.948], [10.007, 7.625, 24.344], [5.304, 4.068, 18.957], [4.75, 7.631, 24.348], [9.005, 7.615, 20.346], [6.504, 0.621, 20.672], [7.568, 0.631, 24.308], [2.673, 9.912, 16.823], [3.604, 2.38, 23.919], [3.738, 0.549, 20.507], [2.353, 5.877, 22.327], [9.078, 0.526, 20.362], [0.941, 4.128, 22.812], [2.359, 9.391, 22.329], [5.859, 3.498, 16.998], [5.085, 9.383, 22.537], [8.139, 2.314, 20.363], [3.791, 5.274, 18.312], [2.31, 4.132, 24.285], [8.862, 2.376, 23.929], [-0.175, 5.877, 22.529], [2.707, 10.172, 14.858], [7.565, 7.631, 24.302], [6.195, 4.131, 22.828], [10.007, 4.127, 24.346], [1.192, 9.204, 18.628], [2.357, 2.378, 22.328], [6.36, 6.005, 18.759], [2.311, 7.632, 24.28], [4.295, 2.349, 18.915], [7.873, 9.37, 20.222], [3.812, 4.156, 20.583], [8.859, 5.876, 23.928], [3.802, 7.469, 20.125], [7.564, 4.13, 24.302], [7.614, 9.388, 22.346], [2.665, 5.804, 20.211], [10.011, 0.628, 24.349], [4.966, 7.678, 17.089], [6.199, 0.632, 22.831], [4.451, 0.571, 16.95], [5.084, 2.381, 22.538], [6.194, 7.632, 22.829], [1.984, 8.05, 16.398], [7.202, 5.246, 12.332], [0.05, 4.235, 19.098], [6.322, 7.285, 13.53], [5.275, 7.725, 18.831], [6.867, 1.484, 15.623], [1.831, 3.297, 18.599], [6.029, 5.874, 15.686], [4.156, 6.316, 12.277], [0.323, 4.45, 16.959], [5.761, 3.62, 14.235], [1.276, 5.943, 18.737], [0.801, 6.107, 14.9], [3.219, 5.863, 15.522], [4.64, 1.325, 13.763], [-0.152, 0.484, 18.539], [7.031, 2.19, 18.679], [9.104, 1.181, 17.205], [1.295, 0.766, 17.348], [9.902, 2.437, 19.074], [8.404, 4.159, 16.189], [7.725, 2.483, 16.825], [9.696, 5.686, 15.792], [5.498, 2.63, 12.731], [1.236, 7.64, 20.676], [6.416, 9.318, 18.764]]}, "run_times": ["melt and quench of 2 cells with the learned potential PET-MAD, 64 runs (169 atoms): 2,035 to 5,130 s each on 4 vCPUs (AMD EPYC, Intel Xeon).", "r²SCAN relaxation, 128 runs (169 atoms): 124 to 1,449 s each on 16 vCPUs (AMD EPYC, Intel Xeon).", "HSE06 single point, 4 runs (169 atoms): 440 to 736 s each on 16 vCPUs (AMD EPYC, Intel Xeon)."]}